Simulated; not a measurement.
{"formula": "NaNd2IrO6", "space_group": "P2_1/c", "property": "Bader charges", "method": {"name": "r²SCAN, with Bader's analysis of the density", "program": "our DFT code", "known_error": "In our tests on ten compounds of lanthanides with 4f in the core, our DFT code's charge on the lanthanide was 0.03 to 0.08 e higher than VASP's, and no other element's differed by more."}, "notes": ["A Bader charge is not an oxidation state: in a salt it's usually smaller, and in an alloy it also counts how the atoms share the space.", "Our own script averages the atoms' charges, and gives any maximum of the density on a bond between two like atoms of a non-metal or metalloid to those atoms.", "The values leave out spin–orbit coupling.", "The remaining notes are on the crystal's structure and ground state.", "Nd is calculated as trivalent, with its 4f electrons held in the core, so their moment and levels are left out. Its PAW file is pslibrary's, regenerated with an added f projector that was set by agreement with VASP.", "r²SCAN can choose the wrong magnetic order, or give one to a crystal that really has none."], "caution": "The crystal's structure or ground state is in some doubt; see the notes after the results.", "structure": {"cell": {"a": 5.498, "b": 5.908, "c": 9.518, "beta": 123.13}, "sites": [["Na", "2a", 0, 0, 0], ["Nd", "4e", 0.2245, 0.0736, 0.7441], ["Ir", "2d", 0.5, 0, 0.5], ["O", "4e", 0.1493, 0.1753, 0.4468], ["O", "4e", 0.279, 0.722, 0.438], ["O", "4e", 0.3776, 0.0452, 0.2629]], "relaxed_in": "r²SCAN", "starting_structure": "a measured one from the Crystallography Open Database"}, "values": {"mean_charges_e": {"Na": 0.86, "Nd": 2.22, "Ir": 1.99, "O": -1.22}, "mean_basin_volumes_Å3": {"Na": 6.9, "Nd": 16.4, "Ir": 11.1, "O": 13.1}}, "ground_state": {"method": "r²SCAN", "program": "our DFT code", "energy_above_hull_meV_per_atom": 0, "magnetic_order_without_4f_moments": "antiferromagnetic"}, "notes_on_the_results": {"notes": ["The remaining notes are on the crystal's structure and ground state.", "Without a U, the gap in r²SCAN of a compound with moments on an open d shell can be several times too narrow.", "The ground state leaves out spin–orbit coupling, which is strong on Ir, and can change or remove the moments, and with them the order and any gap.", "By the formula's charges, its Ir has four 5d electrons, and in an octahedron spin–orbit coupling usually leaves such an ion with no moment (J = 0). So the real crystal may well have no moments on Ir, and no order of them. In our tests K₂OsBr₆ and Ba₂YIrO₆ kept their moments even with the coupling, though both are really non-magnetic (Warzanowski et al., doi:10.1103/PhysRevB.108.125120, 2023; and Hammerath et al., arXiv:1707.06027, 2017)."]}, "run_times": {"this_property": ["Our DFT code, r²SCAN single point with Bader charges (40 atoms, 96 k-points, spin-polarised): 2.0 min on 16 vCPUs (AMD EPYC)."]}}